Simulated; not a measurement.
{"material": "amorphous Si₀.₆Ta₀.₄O₁.₈₉N₀.₂₁ on GaN", "family": "amorphous insulators on GaN and silicon carbide", "design": {"channel": "GaN", "host": "Si", "guest": "Ta", "share": 0.4, "nitrogen": 0.1}, "what": "one periodic stack of amorphous Si₀.₆Ta₀.₄O₁.₈₉N₀.₂₁ and GaN(0001), with two interfaces", "formula": "Ga120Ta15H18N129O77Si22", "method": "Quenched from the melt with the learned potential PET-MAD, and partly relaxed in r²SCAN with the channel's inner planes held. The barriers use this stack's line-up, HSE06 edges for the channel, and dielectric-dependent PBE0 edges for the vibrating glass. The channel is two mirrored halves, whose backs are capped with hydrogen and face each other across a gap.", "check_against_measurements": {"summary": "Barriers for holes were compared with 18 photoemission values from three groups, mostly of simple oxides on GaN. A change of insulator within one group's values was 0.63 eV off, against 1.03 eV for predicting no change, but among the metal oxides alone it was hardly better than predicting no change. Barriers for electrons failed the same check (1.6 eV off, no better than no change), and oxynitrides, the interface's own dipole and the other properties are unchecked.", "properties": {"barrier for holes": {"bar": "missed, with an error in a change of 0.63 eV, where 0.5 was allowed and predicting no change gives 1.03", "least_change_taken_as_resolved": "0.65 eV"}}, "failed": {"barrier for electrons": "an error in a change of 1.63 eV, against a bar of 0.50 and 1.60 for predicting no change"}}, "known_limit": "Against 12 measured cases on GaN and SiC, ten of this method's conduction edges were within about 0.8 eV, as often high as low. MgO's was about 3 eV too low, and that of an oxide of Al and Ti 1.5 eV too high. So a change in the barrier for electrons between insulators was no better than predicting none.", "caveats": ["By our own rule, a cell is partly crystallised if its cations' strongest Bragg peak is over half a perfect crystal's. Glassy ones have 0.15 to 0.4 of it, and some lie between.", "The hybrid's gaps of these glasses can miss those of real films by about 2 eV either way. Silica's is 9.9 eV against a measured 8.9 (Afanas'ev and Stesmans, 2000), and MgO's barriers on GaN are 2.3 eV for holes and 0.1 for electrons, against a measured 1.2 and 2.8 (Supardan and colleagues, 2019)."], "against_photoemission": "This very pair wasn't compared. In the check's SiO₂ on GaN, the barrier for holes is within 0.1 eV of the median of 2 series of measurements (whose values span 1.2 eV). Nitrogen moves the valence edge, and this design may miss by another amount.", "quench_ps": 13.8, "partly_crystallised": false, "strongest_bragg_peak_of_the_cations": 0.175, "barriers_ev": {"electrons": 1.611, "holes": 1.538}, "r2scan_gap_at_one_k_point_ev": 0.028, "largest_force_left_ev_angstrom": 0.069, "structure_from_learned_potential": {"lattice_angstrom": [[9.567, 5.524, 0.0], [-9.567, 5.524, 0.0], [0.0, 0.0, 47.443]], "sites_fractional": [["Ga", 0.0017, 0.5042, 0.5903], ["Ga", 0.1635, 0.8357, 0.5917], ["Ga", 0.9984, 0.0018, 0.5904], ["Ga", 0.1651, 0.3333, 0.5833], ["Ga", 0.3327, 0.6736, 0.5906], ["Ga", 0.3351, 0.1634, 0.5934], ["Ga", 0.4932, 0.499, 0.59], ["Ga", 0.6636, 0.8344, 0.591], ["Ga", 0.5072, 0.0074, 0.5878], ["Ga", 0.6642, 0.3396, 0.5944], ["Ga", 0.8232, 0.6688, 0.5952], ["Ga", 0.833, 0.17, 0.5922], ["N", 0.1656, 0.6707, 0.5779], ["N", 0.334, 0.9997, 0.5775], ["N", 0.17, 0.1676, 0.578], ["N", 0.3296, 0.5042, 0.5776], ["N", 0.5, 0.8347, 0.5764], ["N", 0.4966, 0.3324, 0.5787], ["N", 0.6615, 0.6661, 0.5782], ["N", 0.8304, 0.0026, 0.5782], ["N", 0.6739, 0.1812, 0.5781], ["N", 0.8324, 0.5062, 0.5808], ["N", 0.9917, 0.8307, 0.5793], ["N", 0.9986, 0.3354, 0.5769], ["Ga", 0.1669, 0.6678, 0.5365], ["Ga", 0.333, 0.9997, 0.5365], ["Ga", 0.1677, 0.1648, 0.5359], ["Ga", 0.3349, 0.5026, 0.5355], ["Ga", 0.5005, 0.8333, 0.5358], ["Ga", 0.4997, 0.3321, 0.5372], ["Ga", 0.6673, 0.6672, 0.5368], ["Ga", 0.8324, 0.0003, 0.5368], ["Ga", 0.6685, 0.1699, 0.5366], ["Ga", 0.8321, 0.501, 0.5378], ["Ga", 0.9981, 0.8316, 0.5373], ["Ga", 0.9977, 0.3333, 0.5355], ["N", 0.0, 0.5, 0.5232], ["N", 0.1667, 0.8333, 0.5232], ["N", 0.0, 0.0, 0.5232], ["N", 0.1667, 0.3333, 0.5232], ["N", 0.3333, 0.6667, 0.5232], ["N", 0.3333, 0.1667, 0.5232], ["N", 0.5, 0.5, 0.5232], ["N", 0.6667, 0.8333, 0.5232], ["N", 0.5, 0.0, 0.5232], ["N", 0.6667, 0.3333, 0.5232], ["N", 0.8333, 0.6667, 0.5232], ["N", 0.8333, 0.1667, 0.5232], ["Ga", 0.0, 0.5, 0.4819], ["Ga", 0.1667, 0.8333, 0.4819], ["Ga", 0.0, 0.0, 0.4819], ["Ga", 0.1667, 0.3333, 0.4819], ["Ga", 0.3333, 0.6667, 0.4819], ["Ga", 0.3333, 0.1667, 0.4819], ["Ga", 0.5, 0.5, 0.4819], ["Ga", 0.6667, 0.8333, 0.4819], ["Ga", 0.5, 0.0, 0.4819], ["Ga", 0.6667, 0.3333, 0.4819], ["Ga", 0.8333, 0.6667, 0.4819], ["Ga", 0.8333, 0.1667, 0.4819], ["N", 0.1667, 0.6667, 0.4684], ["N", 0.3333, 1.0, 0.4684], ["N", 0.1667, 0.1667, 0.4684], ["N", 0.3333, 0.5, 0.4684], ["N", 0.5, 0.8333, 0.4684], ["N", 0.5, 0.3333, 0.4684], ["N", 0.6667, 0.6667, 0.4684], ["N", 0.8333, 1.0, 0.4684], ["N", 0.6667, 0.1667, 0.4684], ["N", 0.8333, 0.5, 0.4684], ["N", 0.0, 0.8333, 0.4684], ["N", 1.0, 0.3333, 0.4684], ["Ga", 0.1667, 0.6667, 0.4272], ["Ga", 0.3333, 1.0, 0.4272], ["Ga", 0.1667, 0.1667, 0.4272], ["Ga", 0.3333, 0.5, 0.4272], ["Ga", 0.5, 0.8333, 0.4272], ["Ga", 0.5, 0.3333, 0.4272], ["Ga", 0.6667, 0.6667, 0.4272], ["Ga", 0.8333, 1.0, 0.4272], ["Ga", 0.6667, 0.1667, 0.4272], ["Ga", 0.8333, 0.5, 0.4272], ["Ga", 0.0, 0.8333, 0.4272], ["Ga", 1.0, 0.3333, 0.4272], ["N", 0.0, 0.5, 0.4137], ["N", 0.1667, 0.8333, 0.4137], ["N", 0.0, 0.0, 0.4137], ["N", 0.1667, 0.3333, 0.4137], ["N", 0.3333, 0.6667, 0.4137], ["N", 0.3333, 0.1667, 0.4137], ["N", 0.5, 0.5, 0.4137], ["N", 0.6667, 0.8333, 0.4137], ["N", 0.5, 0.0, 0.4137], ["N", 0.6667, 0.3333, 0.4137], ["N", 0.8333, 0.6667, 0.4137], ["N", 0.8333, 0.1667, 0.4137], ["Ga", 0.0, 0.5, 0.3724], ["Ga", 0.1667, 0.8333, 0.3724], ["Ga", 0.0, 0.0, 0.3724], ["Ga", 0.1667, 0.3333, 0.3724], ["Ga", 0.3333, 0.6667, 0.3724], ["Ga", 0.3333, 0.1667, 0.3724], ["Ga", 0.5, 0.5, 0.3724], ["Ga", 0.6667, 0.8333, 0.3724], ["Ga", 0.5, 0.0, 0.3724], ["Ga", 0.6667, 0.3333, 0.3724], ["Ga", 0.8333, 0.6667, 0.3724], ["Ga", 0.8333, 0.1667, 0.3724], ["N", 0.1667, 0.6667, 0.3589], ["N", 0.3333, 1.0, 0.3589], ["N", 0.1667, 0.1667, 0.3589], ["N", 0.3333, 0.5, 0.3589], ["N", 0.5, 0.8333, 0.3589], ["N", 0.5, 0.3333, 0.3589], ["N", 0.6667, 0.6667, 0.3589], ["N", 0.8333, 1.0, 0.3589], ["N", 0.6667, 0.1667, 0.3589], ["N", 0.8333, 0.5, 0.3589], ["N", 0.0, 0.8333, 0.3589], ["N", 1.0, 0.3333, 0.3589], ["H", 0.3333, 1.0, 0.3374], ["H", 0.1667, 0.1667, 0.3374], ["H", 0.3333, 0.5, 0.3374], ["H", 0.5, 0.8333, 0.3374], ["H", 0.6667, 0.6667, 0.3374], ["H", 0.6667, 0.1667, 0.3374], ["H", 0.8333, 0.5, 0.3374], ["H", 0.0, 0.8333, 0.3374], ["H", 1.0, 0.3333, 0.3374], ["Ga", 0.9873, 0.4916, 0.9994], ["Ga", 0.1628, 0.8307, 0.0001], ["Ga", 0.0065, 0.0025, 0.001], ["Ga", 0.1652, 0.3324, 0.001], ["Ga", 0.3281, 0.6659, 0.0003], ["Ga", 0.3347, 0.1723, 0.0016], ["Ga", 0.4979, 0.5088, 0.9994], ["Ga", 0.6621, 0.8348, 0.0018], ["Ga", 0.4947, 0.9995, 0.0025], ["Ga", 0.6586, 0.3339, 0.0054], ["Ga", 0.8322, 0.6696, 0.0005], ["Ga", 0.8282, 0.1671, 0.0021], ["N", 0.1579, 0.6601, 0.0123], ["N", 0.328, 0.0005, 0.013], ["N", 0.168, 0.1687, 0.0153], ["N", 0.3296, 0.5006, 0.0136], ["N", 0.496, 0.8327, 0.0147], ["N", 0.4953, 0.3414, 0.0144], ["N", 0.6675, 0.6715, 0.0134], ["N", 0.8336, 0.001, 0.0116], ["N", 0.6631, 0.166, 0.0155], ["N", 0.8291, 0.5024, 0.0141], ["N", 0.9986, 0.8331, 0.0139], ["N", 0.9965, 0.3313, 0.0132], ["Ga", 0.1656, 0.6655, 0.0543], ["Ga", 0.332, 0.9999, 0.055], ["Ga", 0.1671, 0.1672, 0.0556], ["Ga", 0.3331, 0.5, 0.0547], ["Ga", 0.4992, 0.8326, 0.0555], ["Ga", 0.4984, 0.3347, 0.0556], ["Ga", 0.6669, 0.6667, 0.055], ["Ga", 0.8339, 0.0, 0.0548], ["Ga", 0.6664, 0.166, 0.0562], ["Ga", 0.8343, 0.5015, 0.0554], ["Ga", 0.0, 0.8332, 0.0549], ["Ga", 0.0004, 0.3338, 0.0549], ["N", 0.0, 0.5, 0.0682], ["N", 0.1667, 0.8333, 0.0682], ["N", 0.0, 0.0, 0.0682], ["N", 0.1667, 0.3333, 0.0682], ["N", 0.3333, 0.6667, 0.0682], ["N", 0.3333, 0.1667, 0.0682], ["N", 0.5, 0.5, 0.0682], ["N", 0.6667, 0.8333, 0.0682], ["N", 0.5, 0.0, 0.0682], ["N", 0.6667, 0.3333, 0.0682], ["N", 0.8333, 0.6667, 0.0682], ["N", 0.8333, 0.1667, 0.0682], ["Ga", 0.0, 0.5, 0.1095], ["Ga", 0.1667, 0.8333, 0.1095], ["Ga", 0.0, 0.0, 0.1095], ["Ga", 0.1667, 0.3333, 0.1095], ["Ga", 0.3333, 0.6667, 0.1095], ["Ga", 0.3333, 0.1667, 0.1095], ["Ga", 0.5, 0.5, 0.1095], ["Ga", 0.6667, 0.8333, 0.1095], ["Ga", 0.5, 0.0, 0.1095], ["Ga", 0.6667, 0.3333, 0.1095], ["Ga", 0.8333, 0.6667, 0.1095], ["Ga", 0.8333, 0.1667, 0.1095], ["N", 0.1667, 0.6667, 0.123], ["N", 0.3333, 1.0, 0.123], ["N", 0.1667, 0.1667, 0.123], ["N", 0.3333, 0.5, 0.123], ["N", 0.5, 0.8333, 0.123], ["N", 0.5, 0.3333, 0.123], ["N", 0.6667, 0.6667, 0.123], ["N", 0.8333, 1.0, 0.123], ["N", 0.6667, 0.1667, 0.123], ["N", 0.8333, 0.5, 0.123], ["N", 0.0, 0.8333, 0.123], ["N", 1.0, 0.3333, 0.123], ["Ga", 0.1667, 0.6667, 0.1642], ["Ga", 0.3333, 1.0, 0.1642], ["Ga", 0.1667, 0.1667, 0.1642], ["Ga", 0.3333, 0.5, 0.1642], ["Ga", 0.5, 0.8333, 0.1642], ["Ga", 0.5, 0.3333, 0.1642], ["Ga", 0.6667, 0.6667, 0.1642], ["Ga", 0.8333, 1.0, 0.1642], ["Ga", 0.6667, 0.1667, 0.1642], ["Ga", 0.8333, 0.5, 0.1642], ["Ga", 0.0, 0.8333, 0.1642], ["Ga", 1.0, 0.3333, 0.1642], ["N", 0.0, 0.5, 0.1777], ["N", 0.1667, 0.8333, 0.1777], ["N", 0.0, 0.0, 0.1777], ["N", 0.1667, 0.3333, 0.1777], ["N", 0.3333, 0.6667, 0.1777], ["N", 0.3333, 0.1667, 0.1777], ["N", 0.5, 0.5, 0.1777], ["N", 0.6667, 0.8333, 0.1777], ["N", 0.5, 0.0, 0.1777], ["N", 0.6667, 0.3333, 0.1777], ["N", 0.8333, 0.6667, 0.1777], ["N", 0.8333, 0.1667, 0.1777], ["Ga", 0.0, 0.5, 0.219], ["Ga", 0.1667, 0.8333, 0.219], ["Ga", 0.0, 0.0, 0.219], ["Ga", 0.1667, 0.3333, 0.219], ["Ga", 0.3333, 0.6667, 0.219], ["Ga", 0.3333, 0.1667, 0.219], ["Ga", 0.5, 0.5, 0.219], ["Ga", 0.6667, 0.8333, 0.219], ["Ga", 0.5, 0.0, 0.219], ["Ga", 0.6667, 0.3333, 0.219], ["Ga", 0.8333, 0.6667, 0.219], ["Ga", 0.8333, 0.1667, 0.219], ["N", 0.1667, 0.6667, 0.2325], ["N", 0.3333, 1.0, 0.2325], ["N", 0.1667, 0.1667, 0.2325], ["N", 0.3333, 0.5, 0.2325], ["N", 0.5, 0.8333, 0.2325], ["N", 0.5, 0.3333, 0.2325], ["N", 0.6667, 0.6667, 0.2325], ["N", 0.8333, 1.0, 0.2325], ["N", 0.6667, 0.1667, 0.2325], ["N", 0.8333, 0.5, 0.2325], ["N", 0.0, 0.8333, 0.2325], ["N", 1.0, 0.3333, 0.2325], ["H", 0.3333, 1.0, 0.254], ["H", 0.1667, 0.1667, 0.254], ["H", 0.3333, 0.5, 0.254], ["H", 0.5, 0.8333, 0.254], ["H", 0.6667, 0.6667, 0.254], ["H", 0.6667, 0.1667, 0.254], ["H", 0.8333, 0.5, 0.254], ["H", 0.0, 0.8333, 0.254], ["H", 1.0, 0.3333, 0.254], ["Si", 0.4862, 0.6801, 0.9483], ["Si", 0.7787, 0.3327, 0.7908], ["O", 0.2295, 0.9101, 0.7312], ["O", 0.9169, 0.8103, 0.6793], ["O", 0.8527, 0.6882, 0.9608], ["O", 0.1988, 0.4219, 0.766], ["O", 0.9703, 0.593, 0.9135], ["O", 0.9791, 0.4346, 0.7329], ["O", 0.6392, 0.015, 0.9151], ["N", 0.6047, 0.9312, 0.8057], ["Si", 0.4821, 0.1809, 0.8337], ["Ta", 0.7881, 0.0766, 0.8891], ["O", 0.56, 0.3302, 0.8522], ["O", 0.9136, 0.4259, 0.9626], ["O", 0.0233, 0.6793, 0.7085], ["O", 0.5976, 0.7279, 0.7724], ["O", 0.1859, 0.4704, 0.8292], ["O", 0.6287, 0.8509, 0.9586], ["O", 0.7583, 0.6587, 0.6352], ["Ta", 0.0035, 0.4726, 0.8887], ["O", 0.4267, 0.8442, 0.711], ["Si", 0.3614, 0.1144, 0.7754], ["O", 0.0733, 0.0615, 0.8675], ["O", 0.2107, 0.1049, 0.7698], ["O", 0.7867, 0.2375, 0.7639], ["O", 0.34, 0.131, 0.6314], ["Ta", 0.7512, 0.8016, 0.6634], ["O", 0.474, 0.3856, 0.6866], ["O", 0.7079, 0.4176, 0.7763], ["Ta", 0.0044, 0.3092, 0.7648], ["Si", 0.7675, 0.3066, 0.9507], ["O", 0.0316, 0.4946, 0.6286], ["O", 0.0883, 0.2623, 0.6611], ["N", 0.1861, 0.2298, 0.8197], ["O", 0.3235, 0.1213, 0.8521], ["O", 0.4962, 0.9951, 0.9637], ["Si", 0.6002, 0.9143, 0.7123], ["O", 0.631, 0.3008, 0.9669], ["O", 0.3582, 0.7046, 0.6294], ["Ta", 0.4982, 0.2504, 0.9292], ["O", 0.4777, 0.3655, 0.9023], ["O", 0.6581, 0.0794, 0.7055], ["O", 0.8568, 0.0083, 0.6708], ["O", 0.6526, 0.372, 0.6336], ["Ta", 0.068, 0.873, 0.7035], ["O", 0.6902, 0.8671, 0.8773], ["O", 0.0663, 0.0209, 0.964], ["Si", 0.1811, 0.1733, 0.9515], ["N", 0.9598, 0.1182, 0.7829], ["O", 0.9111, 0.0349, 0.9083], ["N", 0.6365, 0.6346, 0.6848], ["Ta", 0.4876, 0.8656, 0.6475], ["O", 0.2058, 0.6554, 0.7388], ["O", 0.3756, 0.9359, 0.6615], ["O", 0.6997, 0.3453, 0.7224], ["O", 0.9918, 0.5109, 0.8508], ["Ta", 0.3937, 0.8382, 0.8175], ["Si", 0.1769, 0.0974, 0.8407], ["Si", 0.1031, 0.1044, 0.7937], ["O", 0.1601, 0.2978, 0.9631], ["O", 0.7669, 0.152, 0.96], ["Si", 0.8858, 0.0122, 0.7337], ["O", 0.1942, 0.9971, 0.6774], ["O", 0.145, 0.7983, 0.961], ["O", 0.1914, 0.7009, 0.8191], ["Si", 0.0544, 0.0344, 0.9004], ["O", 0.3586, 0.9614, 0.7804], ["O", 0.4144, 0.0862, 0.9152], ["Ta", 0.5321, 0.7037, 0.8754], ["O", 0.577, 0.4808, 0.7386], ["O", 0.4826, 0.6837, 0.914], ["O", 0.006, 0.0244, 0.6286], ["O", 0.3451, 0.209, 0.9608], ["O", 0.575, 0.0166, 0.624], ["O", 0.5913, 0.8479, 0.679], ["Ta", 0.8028, 0.251, 0.717], ["Si", 0.6449, 0.0741, 0.8259], ["O", 0.0837, 0.9801, 0.8162], ["Ta", 0.3411, 0.8438, 0.7449], ["Si", 0.0832, 0.5765, 0.7157], ["Si", 0.4971, 0.4118, 0.869], ["O", 0.6529, 0.8262, 0.6305], ["O", 0.0308, 0.8831, 0.9101], ["Si", 0.2676, 0.9843, 0.6481], ["O", 0.1766, 0.5256, 0.895], ["N", 0.9351, 0.1847, 0.7289], ["Si", 0.6251, 0.997, 0.9488], ["O", 0.3642, 0.7232, 0.7791], ["O", 0.1803, 0.1604, 0.9176], ["O", 0.6053, 0.5834, 0.8704], ["N", 0.8452, 0.989, 0.7696], ["O", 0.4199, 0.201, 0.8041], ["N", 0.6699, 0.2304, 0.8167], ["O", 0.7555, 0.0949, 0.8513], ["Ta", 0.0006, 0.7442, 0.9364], ["O", 0.3521, 0.6746, 0.9621], ["O", 0.4621, 0.479, 0.629], ["Ta", 0.0222, 0.3922, 0.6594], ["Si", 0.9595, 0.1138, 0.6473], ["O", 0.4209, 0.5632, 0.7263], ["Si", 0.6641, 0.8994, 0.7751], ["Ta", 0.5905, 0.4788, 0.6528], ["O", 0.1575, 0.8521, 0.6298], ["Si", 0.5232, 0.5174, 0.709], ["O", 0.4289, 0.7343, 0.8474], ["O", 0.4039, 0.4919, 0.8011], ["O", 0.8909, 0.1975, 0.6304], ["Ta", 0.4057, 0.5833, 0.7668], ["O", 0.3636, 0.419, 0.8558], ["O", 0.6987, 0.3, 0.9203], ["Si", 0.2831, 0.4015, 0.8251], ["O", 0.737, 0.8935, 0.7199], ["O", 0.8589, 0.3272, 0.6797], ["N", 0.47, 0.0125, 0.8382], ["O", 0.0036, 0.9684, 0.7266], ["Si", 0.081, 0.5291, 0.8212], ["O", 0.1307, 0.53, 0.6867], ["O", 0.4733, 0.2078, 0.7515], ["N", 0.9611, 0.4198, 0.7964], ["Si", 0.6133, 0.3619, 0.7477], ["O", 0.5235, 0.5696, 0.9618], ["O", 0.9019, 0.2725, 0.8955], ["O", 0.5732, 0.9275, 0.7498]]}, "structure_after_r2scan": {"lattice_angstrom": [[9.567, 5.524, 0.0], [-9.567, 5.524, 0.0], [0.0, 0.0, 47.443]], "sites_fractional": [["Ga", 0.0027, 0.5007, 0.5901], ["Ga", 0.167, 0.8346, 0.5916], ["Ga", 0.0022, 0.0013, 0.5899], ["Ga", 0.1672, 0.3342, 0.5908], ["Ga", 0.3357, 0.6715, 0.5903], ["Ga", 0.3363, 0.1623, 0.593], ["Ga", 0.4955, 0.498, 0.59], ["Ga", 0.6667, 0.8329, 0.5913], ["Ga", 0.5095, 0.0042, 0.5882], ["Ga", 0.6667, 0.3372, 0.5933], ["Ga", 0.8266, 0.6666, 0.5945], ["Ga", 0.8363, 0.1681, 0.5919], ["N", 0.1678, 0.6691, 0.5779], ["N", 0.3375, 0.9986, 0.5775], ["N", 0.1725, 0.1677, 0.5782], ["N", 0.3327, 0.5031, 0.5776], ["N", 0.5031, 0.8331, 0.5761], ["N", 0.499, 0.3314, 0.5784], ["N", 0.6646, 0.6648, 0.5781], ["N", 0.8326, 0.0004, 0.5779], ["N", 0.6748, 0.1776, 0.578], ["N", 0.8343, 0.5045, 0.5799], ["N", 0.9953, 0.8293, 0.579], ["N", 0.0002, 0.3336, 0.5768], ["Ga", 0.1671, 0.6675, 0.5367], ["Ga", 0.3335, 1.0, 0.5366], ["Ga", 0.1682, 0.1671, 0.5368], ["Ga", 0.3331, 0.5005, 0.5363], ["Ga", 0.5006, 0.8329, 0.5359], ["Ga", 0.4997, 0.3322, 0.5371], ["Ga", 0.667, 0.6668, 0.5369], ["Ga", 0.8327, 0.0002, 0.5368], ["Ga", 0.6689, 0.1695, 0.5367], ["Ga", 0.8329, 0.5009, 0.5376], ["Ga", 0.9986, 0.8318, 0.5373], ["Ga", 0.9999, 0.333, 0.5362], ["N", 0.0, 0.5, 0.5232], ["N", 0.1667, 0.8333, 0.5232], ["N", 0.0, 0.0, 0.5232], ["N", 0.1667, 0.3333, 0.5232], ["N", 0.3333, 0.6667, 0.5232], ["N", 0.3333, 0.1667, 0.5232], ["N", 0.5, 0.5, 0.5232], ["N", 0.6667, 0.8333, 0.5232], ["N", 0.5, 0.0, 0.5232], ["N", 0.6667, 0.3333, 0.5232], ["N", 0.8333, 0.6667, 0.5232], ["N", 0.8333, 0.1667, 0.5232], ["Ga", 0.0, 0.5, 0.4819], ["Ga", 0.1667, 0.8333, 0.4819], ["Ga", 0.0, 0.0, 0.4819], ["Ga", 0.1667, 0.3333, 0.4819], ["Ga", 0.3333, 0.6667, 0.4819], ["Ga", 0.3333, 0.1667, 0.4819], ["Ga", 0.5, 0.5, 0.4819], ["Ga", 0.6667, 0.8333, 0.4819], ["Ga", 0.5, 0.0, 0.4819], ["Ga", 0.6667, 0.3333, 0.4819], ["Ga", 0.8333, 0.6667, 0.4819], ["Ga", 0.8333, 0.1667, 0.4819], ["N", 0.1667, 0.6667, 0.4684], ["N", 0.3333, 1.0, 0.4684], ["N", 0.1667, 0.1667, 0.4684], ["N", 0.3333, 0.5, 0.4684], ["N", 0.5, 0.8333, 0.4684], ["N", 0.5, 0.3333, 0.4684], ["N", 0.6667, 0.6667, 0.4684], ["N", 0.8333, 1.0, 0.4684], ["N", 0.6667, 0.1667, 0.4684], ["N", 0.8333, 0.5, 0.4684], ["N", 0.0, 0.8333, 0.4684], ["N", 1.0, 0.3333, 0.4684], ["Ga", 0.1667, 0.6667, 0.4272], ["Ga", 0.3333, 1.0, 0.4272], ["Ga", 0.1667, 0.1667, 0.4272], ["Ga", 0.3333, 0.5, 0.4272], ["Ga", 0.5, 0.8333, 0.4272], ["Ga", 0.5, 0.3333, 0.4272], ["Ga", 0.6667, 0.6667, 0.4272], ["Ga", 0.8333, 1.0, 0.4272], ["Ga", 0.6667, 0.1667, 0.4272], ["Ga", 0.8333, 0.5, 0.4272], ["Ga", 0.0, 0.8333, 0.4272], ["Ga", 1.0, 0.3333, 0.4272], ["N", 0.0, 0.5, 0.4137], ["N", 0.1667, 0.8333, 0.4137], ["N", 0.0, 0.0, 0.4137], ["N", 0.1667, 0.3333, 0.4137], ["N", 0.3333, 0.6667, 0.4137], ["N", 0.3333, 0.1667, 0.4137], ["N", 0.5, 0.5, 0.4137], ["N", 0.6667, 0.8333, 0.4137], ["N", 0.5, 0.0, 0.4137], ["N", 0.6667, 0.3333, 0.4137], ["N", 0.8333, 0.6667, 0.4137], ["N", 0.8333, 0.1667, 0.4137], ["Ga", 0.0, 0.5, 0.3724], ["Ga", 0.1667, 0.8333, 0.3724], ["Ga", 0.0, 0.0, 0.3724], ["Ga", 0.1667, 0.3333, 0.3724], ["Ga", 0.3333, 0.6667, 0.3724], ["Ga", 0.3333, 0.1667, 0.3724], ["Ga", 0.5, 0.5, 0.3724], ["Ga", 0.6667, 0.8333, 0.3724], ["Ga", 0.5, 0.0, 0.3724], ["Ga", 0.6667, 0.3333, 0.3724], ["Ga", 0.8333, 0.6667, 0.3724], ["Ga", 0.8333, 0.1667, 0.3724], ["N", 0.1667, 0.6667, 0.3589], ["N", 0.3333, 1.0, 0.3589], ["N", 0.1667, 0.1667, 0.3589], ["N", 0.3333, 0.5, 0.3589], ["N", 0.5, 0.8333, 0.3589], ["N", 0.5, 0.3333, 0.3589], ["N", 0.6667, 0.6667, 0.3589], ["N", 0.8333, 1.0, 0.3589], ["N", 0.6667, 0.1667, 0.3589], ["N", 0.8333, 0.5, 0.3589], ["N", 0.0, 0.8333, 0.3589], ["N", 1.0, 0.3333, 0.3589], ["H", 0.3333, 1.0, 0.3374], ["H", 0.1667, 0.1667, 0.3374], ["H", 0.3333, 0.5, 0.3374], ["H", 0.5, 0.8333, 0.3374], ["H", 0.6667, 0.6667, 0.3374], ["H", 0.6667, 0.1667, 0.3374], ["H", 0.8333, 0.5, 0.3374], ["H", 0.0, 0.8333, 0.3374], ["H", 1.0, 0.3333, 0.3374], ["Ga", 0.9894, 0.4896, 0.9988], ["Ga", 0.1639, 0.8281, 0.9992], ["Ga", 0.0074, 0.0006, 0.0005], ["Ga", 0.1679, 0.3309, 0.9999], ["Ga", 0.3295, 0.6638, 0.9994], ["Ga", 0.3357, 0.1695, 0.0016], ["Ga", 0.4997, 0.5065, 0.9991], ["Ga", 0.6638, 0.8327, 0.0015], ["Ga", 0.4966, 0.9981, 0.0015], ["Ga", 0.6607, 0.332, 0.0051], ["Ga", 0.8337, 0.6665, 0.9992], ["Ga", 0.8299, 0.1644, 0.0019], ["N", 0.1598, 0.6584, 0.0118], ["N", 0.3295, 0.9979, 0.0125], ["N", 0.1695, 0.1671, 0.0149], ["N", 0.3313, 0.4991, 0.0132], ["N", 0.4971, 0.8312, 0.0139], ["N", 0.4967, 0.3391, 0.0139], ["N", 0.6698, 0.6695, 0.0129], ["N", 0.8349, 0.9988, 0.0115], ["N", 0.6646, 0.1638, 0.0151], ["N", 0.8311, 0.5004, 0.0137], ["N", 0.9998, 0.8306, 0.0131], ["N", 0.9988, 0.3293, 0.0125], ["Ga", 0.1659, 0.6653, 0.0541], ["Ga", 0.3323, 0.9994, 0.0548], ["Ga", 0.1671, 0.1672, 0.0555], ["Ga", 0.3331, 0.4999, 0.0545], ["Ga", 0.4991, 0.8325, 0.0552], ["Ga", 0.4986, 0.3346, 0.0555], ["Ga", 0.6674, 0.6666, 0.0548], ["Ga", 0.834, 0.9997, 0.0549], ["Ga", 0.6663, 0.1656, 0.0561], ["Ga", 0.8344, 0.5015, 0.0552], ["Ga", 1.0, 0.8327, 0.0546], ["Ga", 0.0008, 0.3336, 0.0547], ["N", 0.0, 0.5, 0.0682], ["N", 0.1667, 0.8333, 0.0682], ["N", 0.0, 0.0, 0.0682], ["N", 0.1667, 0.3333, 0.0682], ["N", 0.3333, 0.6667, 0.0682], ["N", 0.3333, 0.1667, 0.0682], ["N", 0.5, 0.5, 0.0682], ["N", 0.6667, 0.8333, 0.0682], ["N", 0.5, 0.0, 0.0682], ["N", 0.6667, 0.3333, 0.0682], ["N", 0.8333, 0.6667, 0.0682], ["N", 0.8333, 0.1667, 0.0682], ["Ga", 0.0, 0.5, 0.1095], ["Ga", 0.1667, 0.8333, 0.1095], ["Ga", 0.0, 0.0, 0.1095], ["Ga", 0.1667, 0.3333, 0.1095], ["Ga", 0.3333, 0.6667, 0.1095], ["Ga", 0.3333, 0.1667, 0.1095], ["Ga", 0.5, 0.5, 0.1095], ["Ga", 0.6667, 0.8333, 0.1095], ["Ga", 0.5, 0.0, 0.1095], ["Ga", 0.6667, 0.3333, 0.1095], ["Ga", 0.8333, 0.6667, 0.1095], ["Ga", 0.8333, 0.1667, 0.1095], ["N", 0.1667, 0.6667, 0.123], ["N", 0.3333, 1.0, 0.123], ["N", 0.1667, 0.1667, 0.123], ["N", 0.3333, 0.5, 0.123], ["N", 0.5, 0.8333, 0.123], ["N", 0.5, 0.3333, 0.123], ["N", 0.6667, 0.6667, 0.123], ["N", 0.8333, 1.0, 0.123], ["N", 0.6667, 0.1667, 0.123], ["N", 0.8333, 0.5, 0.123], ["N", 0.0, 0.8333, 0.123], ["N", 1.0, 0.3333, 0.123], ["Ga", 0.1667, 0.6667, 0.1642], ["Ga", 0.3333, 1.0, 0.1642], ["Ga", 0.1667, 0.1667, 0.1642], ["Ga", 0.3333, 0.5, 0.1642], ["Ga", 0.5, 0.8333, 0.1642], ["Ga", 0.5, 0.3333, 0.1642], ["Ga", 0.6667, 0.6667, 0.1642], ["Ga", 0.8333, 1.0, 0.1642], ["Ga", 0.6667, 0.1667, 0.1642], ["Ga", 0.8333, 0.5, 0.1642], ["Ga", 0.0, 0.8333, 0.1642], ["Ga", 1.0, 0.3333, 0.1642], ["N", 0.0, 0.5, 0.1777], ["N", 0.1667, 0.8333, 0.1777], ["N", 0.0, 0.0, 0.1777], ["N", 0.1667, 0.3333, 0.1777], ["N", 0.3333, 0.6667, 0.1777], ["N", 0.3333, 0.1667, 0.1777], ["N", 0.5, 0.5, 0.1777], ["N", 0.6667, 0.8333, 0.1777], ["N", 0.5, 0.0, 0.1777], ["N", 0.6667, 0.3333, 0.1777], ["N", 0.8333, 0.6667, 0.1777], ["N", 0.8333, 0.1667, 0.1777], ["Ga", 0.0, 0.5, 0.219], ["Ga", 0.1667, 0.8333, 0.219], ["Ga", 0.0, 0.0, 0.219], ["Ga", 0.1667, 0.3333, 0.219], ["Ga", 0.3333, 0.6667, 0.219], ["Ga", 0.3333, 0.1667, 0.219], ["Ga", 0.5, 0.5, 0.219], ["Ga", 0.6667, 0.8333, 0.219], ["Ga", 0.5, 0.0, 0.219], ["Ga", 0.6667, 0.3333, 0.219], ["Ga", 0.8333, 0.6667, 0.219], ["Ga", 0.8333, 0.1667, 0.219], ["N", 0.1667, 0.6667, 0.2325], ["N", 0.3333, 1.0, 0.2325], ["N", 0.1667, 0.1667, 0.2325], ["N", 0.3333, 0.5, 0.2325], ["N", 0.5, 0.8333, 0.2325], ["N", 0.5, 0.3333, 0.2325], ["N", 0.6667, 0.6667, 0.2325], ["N", 0.8333, 1.0, 0.2325], ["N", 0.6667, 0.1667, 0.2325], ["N", 0.8333, 0.5, 0.2325], ["N", 0.0, 0.8333, 0.2325], ["N", 1.0, 0.3333, 0.2325], ["H", 0.3333, 1.0, 0.254], ["H", 0.1667, 0.1667, 0.254], ["H", 0.3333, 0.5, 0.254], ["H", 0.5, 0.8333, 0.254], ["H", 0.6667, 0.6667, 0.254], ["H", 0.6667, 0.1667, 0.254], ["H", 0.8333, 0.5, 0.254], ["H", 0.0, 0.8333, 0.254], ["H", 1.0, 0.3333, 0.254], ["Si", 0.4889, 0.6742, 0.9479], ["Si", 0.8082, 0.3251, 0.7884], ["O", 0.2439, 0.8963, 0.7308], ["O", 0.936, 0.8094, 0.6778], ["O", 0.8562, 0.6706, 0.9592], ["O", 0.2227, 0.4055, 0.7626], ["O", 0.9922, 0.5838, 0.9106], ["O", 0.9936, 0.4237, 0.7298], ["O", 0.639, 0.003, 0.9139], ["N", 0.6143, 0.9197, 0.8047], ["Si", 0.4357, 0.1242, 0.8403], ["Ta", 0.7922, 0.0593, 0.8894], ["O", 0.5306, 0.2724, 0.8572], ["O", 0.9185, 0.4239, 0.9613], ["O", 0.0373, 0.6706, 0.7066], ["O", 0.6202, 0.7147, 0.7732], ["O", 0.2045, 0.4529, 0.8264], ["O", 0.6285, 0.846, 0.9577], ["O", 0.767, 0.6524, 0.6349], ["Ta", 0.0193, 0.4558, 0.8867], ["O", 0.44, 0.8419, 0.71], ["Si", 0.3728, 0.0921, 0.7785], ["O", 0.0478, 0.0433, 0.8689], ["O", 0.219, 0.0745, 0.7723], ["O", 0.8098, 0.2317, 0.7604], ["O", 0.3502, 0.1305, 0.6308], ["Ta", 0.7637, 0.7925, 0.6637], ["O", 0.4808, 0.3791, 0.6862], ["O", 0.7318, 0.4084, 0.7748], ["Ta", 0.0282, 0.3004, 0.7611], ["Si", 0.7716, 0.3016, 0.9503], ["O", 0.0237, 0.489, 0.6284], ["O", 0.0918, 0.2498, 0.6616], ["N", 0.1893, 0.2029, 0.82], ["O", 0.2778, 0.053, 0.8538], ["O", 0.5014, 0.9986, 0.9622], ["Si", 0.6132, 0.8998, 0.7119], ["O", 0.6375, 0.299, 0.9666], ["O", 0.3668, 0.7056, 0.6289], ["Ta", 0.4993, 0.2335, 0.9295], ["O", 0.4804, 0.3569, 0.9047], ["O", 0.6753, 0.0654, 0.7043], ["O", 0.8589, 0.9986, 0.6702], ["O", 0.6607, 0.3655, 0.6323], ["Ta", 0.0836, 0.8653, 0.703], ["O", 0.7117, 0.847, 0.8784], ["O", 0.0664, 0.0206, 0.9635], ["Si", 0.1857, 0.1694, 0.9509], ["N", 0.9766, 0.1097, 0.7799], ["O", 0.9089, 0.0215, 0.9127], ["N", 0.6578, 0.623, 0.6855], ["Ta", 0.4997, 0.8592, 0.648], ["O", 0.22, 0.6424, 0.7369], ["O", 0.3928, 0.9391, 0.6602], ["O", 0.6973, 0.3226, 0.7215], ["O", 0.0099, 0.4925, 0.8484], ["Ta", 0.4114, 0.821, 0.8175], ["Si", 0.1453, 0.0624, 0.8419], ["Si", 0.1056, 0.0817, 0.7934], ["O", 0.1734, 0.3, 0.9618], ["O", 0.7708, 0.1469, 0.9589], ["Si", 0.8994, 0.002, 0.732], ["O", 0.2108, 0.9944, 0.6778], ["O", 0.1498, 0.7923, 0.9599], ["O", 0.2115, 0.6856, 0.8177], ["Si", 0.047, 0.0183, 0.9025], ["O", 0.3721, 0.9402, 0.781], ["O", 0.4182, 0.0773, 0.912], ["Ta", 0.5502, 0.6871, 0.8758], ["O", 0.5769, 0.459, 0.7397], ["O", 0.4895, 0.672, 0.9135], ["O", 0.0054, 0.0127, 0.6281], ["O", 0.3462, 0.1961, 0.9601], ["O", 0.5873, 0.0055, 0.6231], ["O", 0.5968, 0.8253, 0.6794], ["Ta", 0.8138, 0.241, 0.7158], ["Si", 0.6599, 0.0685, 0.825], ["O", 0.0546, 0.9522, 0.8166], ["Ta", 0.3535, 0.8278, 0.7444], ["Si", 0.0979, 0.5679, 0.7135], ["Si", 0.4968, 0.3865, 0.8707], ["O", 0.6605, 0.8176, 0.6307], ["O", 0.0303, 0.8676, 0.91], ["Si", 0.2817, 0.9846, 0.6479], ["O", 0.1901, 0.4973, 0.8917], ["N", 0.9504, 0.1738, 0.7259], ["Si", 0.6283, 0.9929, 0.9479], ["O", 0.3809, 0.6995, 0.7785], ["O", 0.1817, 0.1488, 0.9169], ["O", 0.611, 0.5558, 0.869], ["N", 0.858, 0.9813, 0.7677], ["O", 0.4228, 0.1684, 0.8085], ["N", 0.7177, 0.2263, 0.8146], ["O", 0.7547, 0.0657, 0.8518], ["Ta", 0.0052, 0.725, 0.9352], ["O", 0.3538, 0.6697, 0.9609], ["O", 0.4752, 0.4791, 0.6292], ["Ta", 0.0321, 0.3856, 0.6576], ["Si", 0.9643, 0.1059, 0.6472], ["O", 0.444, 0.5648, 0.7259], ["Si", 0.6791, 0.8852, 0.775], ["Ta", 0.5998, 0.4698, 0.6526], ["O", 0.1699, 0.8533, 0.6296], ["Si", 0.5386, 0.5081, 0.7092], ["O", 0.4509, 0.719, 0.8473], ["O", 0.4165, 0.4592, 0.8004], ["O", 0.8979, 0.1907, 0.6298], ["Ta", 0.4301, 0.5655, 0.7669], ["O", 0.3651, 0.3876, 0.8558], ["O", 0.6997, 0.2861, 0.9198], ["Si", 0.2947, 0.3761, 0.8245], ["O", 0.7528, 0.8799, 0.7181], ["O", 0.8705, 0.3212, 0.6786], ["N", 0.4824, 0.9972, 0.8384], ["O", 0.0189, 0.9587, 0.7264], ["Si", 0.1009, 0.5133, 0.819], ["O", 0.1465, 0.5255, 0.6843], ["O", 0.4844, 0.194, 0.7554], ["N", 0.9912, 0.4181, 0.792], ["Si", 0.6234, 0.3453, 0.7487], ["O", 0.5258, 0.564, 0.9615], ["O", 0.9072, 0.2562, 0.8936], ["O", 0.5862, 0.9057, 0.7489]]}, "definitions": "The barrier for holes is the channel's valence edge less the insulator's, and that for electrons is the insulator's conduction edge less the channel's. By our own rule, the glass's valence edge passes over one filled level for every 20 anions, which in oxides usually puts it 0.2 to 0.7 eV under the highest, and with nitrogen can put it further. Its conduction edge passes over up to as many empty levels that are spread over fewer than ten atoms.", "run_times": ["r²SCAN and HSE06 on the channel's crystal (4 atoms): 11 s on 16 vCPUs (Intel Xeon).", "melt, quench and vibrations of the glass with PET-MAD, 6 runs (108 atoms): 1,920 to 2,164 s each on 4 vCPUs (AMD EPYC).", "r²SCAN relaxation of the glass in the DFT code, 6 runs (108 atoms): 183 to 544 s each on 16 vCPUs (AMD EPYC, Intel Xeon).", "levels of the glass in the DFT code, once with HSE06 and twice with dielectric-dependent PBE0, 6 runs (108 atoms): 189 to 518 s each on 16 vCPUs (AMD EPYC, Intel Xeon).", "melt and quench of the insulator on the channel with PET-MAD, 10 runs (291 atoms): 767 to 2,018 s each on 16 vCPUs (AMD EPYC, Intel Xeon).", "r²SCAN relaxation of the stack in the DFT code, 10 runs (381 atoms): 426 to 1,284 s each on 16 vCPUs (AMD EPYC, Intel Xeon)."]}